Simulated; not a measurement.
{"formula": "Ca2MgMoO6", "space_group": "C2/m", "property": "large polarons", "method": {"name": "r²SCAN, by Fröhlich's model and Feynman's solution of it, from the band masses, the Born charges and the vibrations at Γ", "program": "dft", "known_error": "In our tests on six simple semiconductors and halides, the electrons' coupling lay within 20% of the value that follows from measurements in five (listed by Devreese, arXiv:cond-mat/0004497) and was half of it in CuCl (whose measured phonon we took from memory), and holes, edges of d or f bands and compounds of Pb, Bi or Po weren't tested."}, "notes": ["Masses are in electron masses, at the polar phonons' energy from each band edge, and α is the Fröhlich coupling. The model leaves out short-range forces, which can trap a carrier whatever its α.", "Here k is in the reciprocal vectors of the cell that is given.", "The remaining notes are on the crystal's structure and ground state.", "The gap in r²SCAN is typically 20 to 30% too narrow, by our tests."], "structure": {"cell": {"a": 9.425, "b": 5.474, "c": 5.479, "beta": 125.19}, "sites": [["Ca", "4i", 0.2498, 0, 0.7332], ["Mg", "2a", 0, 0, 0], ["Mo", "2d", 0, 0.5, 0.5], ["O", "4i", 0.2617, 0, 0.1668], ["O", "8j", 0.052, 0.2561, 0.312]], "relaxed_in": "r²SCAN", "starting_structure": "a calculated one from the Alexandria database"}, "values": {"electron_frohlich_coupling": 3.59, "electron_polaron_binding_meV": 267, "electron_polaron_mass_m_e": 4.6, "hole_frohlich_coupling": 4.32, "hole_polaron_binding_meV": 324, "hole_polaron_mass_m_e": 8.7, "mean_longitudinal_polar_phonon_meV": 70}, "ground_state": {"method": "r²SCAN", "program": "dft", "energy_above_hull_meV_per_atom": 20, "magnetic_order": "none"}, "notes_on_the_results": {"notes": ["ε∞ is 4.51 and ε₀ is 30.9, and 1/ε∞ − 1/ε₀, as a mean over directions, is 0.187. The longitudinal polar modes that screen most lie between 37 and 98 meV.", "Electrons, at the zone-boundary point k = (1, 0, 0): the conductivity mass is 1.6, and α uses ⟨√m⟩² = 1.8. Summed over the polar modes, α is 3.59, and with a mean phonon of 71 meV the length √(ħ/2mω) is 5.4 Å. The polaron is bound by 267 meV, and its mass is 4.6. With the band's anisotropy, the coupling adds to the polaron's mass, to first order, as α = 4.51 would in a round band. By direction and band, the masses run from about 0.92 to 10 or more, so one mass stands for them only roughly. So heavy a carrier, with so short a length, may really be a small polaron, which this model doesn't describe. The band is no ellipsoid, and by a rough estimate its warping could change the polaron's mass by a tenth to a fifth. Another valley at Γ, 0.09 eV further from the gap, is left out.", "Holes, at the zone-boundary point k = (1, 0, 0): the conductivity mass is 2.2, and α uses ⟨√m⟩² = 2.6. Summed over the polar modes, α is 4.32, and with a mean phonon of 70 meV the length √(ħ/2mω) is 4.5 Å. The polaron is bound by 324 meV, and its mass is 8.7. With the band's anisotropy, the coupling adds to the polaron's mass, to first order, as α = 5.36 would in a round band. By direction and band, the masses run from about 1.5 to 16 or more, so one mass stands for them only roughly. So heavy a carrier, with so short a length, may really be a small polaron, which this model doesn't describe.", "Each band within 0.12 eV of an edge is calculated out to 0.4 Å⁻¹ from it, and interpolated smoothly between the calculated directions. The conductivity mass is from the carriers' mean squared speed in those bands, by Boltzmann's weights. Their kT is set to two fifths of the phonons' energy, so that a parabolic band's current would be carried at that energy.", "For the coupling and the range of masses, a band is taken as a parabola in each direction, which understates α and the polaron's mass where it flattens further out. Where it doesn't reach the phonons' energy, the parabola is fitted where it comes nearest to that, and is rough. In the coupling, a split-off band counts by its Boltzmann factor at 300 K, or is left out if it's over 0.04 eV away and flat in some direction. A polaron's mass is the conductivity mass times the factor that Feynman's whole solution gives for the ellipsoid that best fits its band.", "The remaining notes are on the crystal's structure and ground state.", "Another structure of this formula, one from Alexandria in space group P2_1/c, lies 20 meV per atom below the crystal."]}, "run_times": {"this_property": ["r²SCAN DFPT Γ-point phonons, permittivity and Born charges with their ground state (10 atoms, 5×5×5 k-mesh, further k-points of its own for the field's response): 14 s on 16 vCPUs (AMD EPYC).", "r²SCAN single point with band energies, 7 runs (10 atoms, 72 k-points): from 7 s (bands at 18 k-points) to 20 s (bands at 98 k-points) on 4 vCPUs (Intel Xeon), summing to 83 s.", "r²SCAN single point with band energies (10 atoms, 72 k-points, bands at 169 k-points): 34 s on 4 vCPUs (Intel Xeon).", "Together these used 12 vCPU-minutes."]}}